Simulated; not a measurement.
{"material": "amorphous In₄₃Ga₃₉Sn₁₈ oxide", "family": "amorphous oxide semiconductors", "design": {"base": "In", "second": "Sn", "second_percent": 18, "third": "Ga", "third_percent": 39, "fourth": null, "fourth_percent": 0}, "nominal_atomic_percent": {"Ga": 15.06, "In": 16.6, "O": 61.39, "Sn": 6.95}, "method": "One cell of this glass, which learned potentials quenched from the melt and DFT then relaxed. One cell's values scatter about the glass's. Springs kept the hot anions from pairing. So fast a quench leaves more disorder than a real glass has, and the composition may really crystallise or unmix. VASP then calculated the cells in r²SCAN+rVV10 at one k-point, without spin. A cell counts as relaxed if no force is over 0.15 eV/Å. A learned potential proposes how the ions follow a strain or a field, and directions in which it slides are pinned. That can leave one cell's modulus a fifth too high. The moduli are Voigt's averages, an upper bound. Neighbours are counted within 1.32 times the cation's usual distance to its three nearest anions, and their means are over the cations. The mean bond length averages each kind of bond's median. The formation energy is from the elements' crystals and molecules, whose runs had their own cutoff and k-meshes, with no correction. The electrons' responses are plain r²SCAN's. The spectrum is of independent electrons on a finer mesh, with the empty bands raised by HSE06's shift. Tauc's line is fitted where α is 30,000 to 200,000 per cm, and no gap is given where it ends well below the cells' lowest transitions. The index is at 633 nm, from ε∞ in a finite field, with that spectrum's dispersion.", "check_against_measurements": {"summary": "Against measurements on dense films and bulk glasses of oxides and oxynitrides, this method's mean error, and its root-mean-square error in a change, were: density 1% low and 5% (45 cases); Young's modulus 18% low and 21% (29 cases); index 1% high and 3% (34 cases); dielectric constant κ 3% low and 37% (76 cases); Tauc gap 13% low and 23% (31 cases, and 1 with no value). Over amorphous materials of all sorts, they were 1% high and 2% for 50 bond lengths, and 1% high and 13% for 53 coordination numbers. No formation energy or thermal conductivity was compared.", "properties": {"density": {"bar": "met", "least_change_taken_as_resolved": "12%"}, "Young's modulus": {"bar": "missed, with an error in a change of 21% (23% among films), against a bar of 11% and 64% for predicting no change", "least_change_taken_as_resolved": "26%"}, "refractive index": {"bar": "missed, with an error in a change of 4.1% among films, against a bar of 3.5% and 19% for predicting no change", "least_change_taken_as_resolved": "7%"}, "dielectric constant κ": {"bar": "missed, with an error in a change of 37% (45% among films), against a bar of 15% and 90% for predicting no change", "least_change_taken_as_resolved": "57%"}, "mean bond length": {"bar": "missed, with an error in a change of 2.7% among films, against a bar of 2% and 22% for predicting no change", "least_change_taken_as_resolved": "4%"}, "mean coordination number": {"bar": "missed, with an error in a change of 13% (15% among films), against a bar of 10% and 69% for predicting no change", "least_change_taken_as_resolved": "17%"}}}, "atoms_in_the_cell": {"Ga": 15, "In": 17, "O": 62, "Sn": 7}, "density_g_per_cm3": 6.15, "youngs_modulus_gpa": 109.479, "mean_coordination": 5.256, "mean_bond_length_angstrom": 2.046, "formation_energy_ev_per_atom": -1.861, "bulk_modulus_gpa": 95.932, "shear_modulus_gpa": 41.793, "failures": [], "structure_from_the_learned_potential": {"cubic_cell_side_angstrom": 10.951, "positions_angstrom": {"Ga": [[0.424, 3.598, 4.682], [3.335, 8.57, 10.304], [5.828, 2.353, 5.069], [5.276, 3.042, 1.689], [7.237, 10.138, 9.466], [6.574, 0.198, 3.177], [8.005, 0.381, 6.1], [9.728, 8.916, 4.256], [10.592, 3.987, 10.206], [2.6, 4.686, 2.349], [1.263, 2.831, 7.69], [4.517, 7.622, 7.341], [5.263, 5.243, 3.823], [5.012, 6.25, 0.451], [7.806, 4.681, 0.99]], "In": [[4.173, 0.555, 0.495], [0.542, 0.269, 5.925], [10.076, 1.128, 8.971], [9.775, 6.124, 6.456], [5.567, 1.383, 8.406], [10.825, 8.475, 8.621], [7.513, 7.297, 3.258], [7.735, 1.641, 0.438], [8.241, 6.751, 9.621], [4.356, 10.531, 5.638], [9.586, 9.313, 0.663], [4.49, 8.549, 2.759], [4.354, 3.964, 9.588], [2.94, 1.769, 3.642], [2.018, 5.957, 8.764], [0.702, 6.889, 0.635], [1.473, 6.774, 4.34]], "O": [[6.104, 1.084, 1.612], [1.092, 2.345, 5.915], [3.839, 8.848, 8.532], [5.248, 5.397, 5.687], [3.975, 2.889, 5.313], [5.026, 0.829, 4.124], [9.639, 0.755, 6.844], [3.528, 10.292, 2.14], [10.634, 7.52, 5.058], [5.238, 8.683, 5.941], [1.187, 9.648, 7.282], [7.242, 3.591, 5.551], [4.117, 2.025, 9.859], [5.71, 3.618, 8.034], [8.416, 5.27, 7.915], [1.259, 0.857, 2.234], [6.814, 6.142, 0.207], [10.037, 7.51, 10.504], [0.271, 6.543, 7.882], [7.96, 1.029, 9.45], [7.173, 10.054, 7.633], [10.337, 10.169, 9.741], [3.664, 2.229, 1.746], [10.175, 2.343, 3.825], [7.723, 6.799, 5.366], [9.113, 8.336, 2.619], [8.296, 9.608, 5.278], [4.274, 7.904, 0.739], [9.797, 4.578, 4.974], [1.151, 5.003, 10.525], [5.87, 3.541, 3.376], [9.107, 4.936, 10.681], [6.212, 6.953, 7.796], [2.44, 0.044, 4.739], [4.177, 4.759, 1.319], [6.452, 3.443, 0.32], [1.326, 6.011, 2.357], [1.76, 7.722, 9.935], [2.652, 8.381, 3.821], [7.765, 8.794, 10.51], [0.63, 8.861, 1.552], [10.624, 3.272, 8.493], [2.684, 4.004, 7.914], [10.445, 2.265, 0.022], [5.573, 6.725, 2.821], [3.412, 5.378, 3.948], [4.087, 5.945, 9.75], [1.62, 3.379, 3.195], [8.928, 7.873, 7.765], [7.632, 1.319, 4.261], [1.365, 5.038, 5.542], [1.246, 1.16, 8.433], [3.847, 0.543, 7.365], [3.154, 6.484, 6.966], [6.374, 9.336, 3.151], [8.622, 2.971, 1.868], [9.053, 0.259, 1.489], [6.315, 1.159, 6.47], [7.926, 5.235, 2.794], [10.946, 10.246, 4.143], [2.729, 10.334, 10.413], [5.605, 10.844, 9.941]], "Sn": [[3.312, 4.668, 5.989], [2.516, 10.573, 8.462], [1.638, 9.946, 2.895], [6.742, 4.996, 6.97], [7.318, 8.349, 6.609], [8.423, 3.493, 3.89], [10.431, 1.665, 1.954]]}}, "structure_relaxed_by_dft": {"cubic_cell_side_angstrom": 10.919, "positions_angstrom": {"Ga": [[0.413, 3.545, 4.683], [3.332, 8.541, 10.257], [5.81, 2.337, 5.05], [5.293, 3.026, 1.664], [7.193, 10.124, 9.435], [6.573, 0.19, 3.151], [7.966, 0.374, 6.102], [9.7, 8.868, 4.219], [10.598, 3.973, 10.177], [2.588, 4.566, 2.265], [1.277, 2.827, 7.694], [4.498, 7.601, 7.299], [5.25, 5.216, 3.803], [5.032, 6.28, 0.464], [7.829, 4.68, 1.007]], "In": [[4.13, 0.571, 0.506], [0.52, 0.266, 5.872], [10.029, 1.145, 8.94], [9.752, 6.087, 6.439], [5.542, 1.443, 8.417], [10.784, 8.47, 8.594], [7.485, 7.263, 3.232], [7.746, 1.647, 0.44], [8.226, 6.737, 9.585], [4.37, 10.542, 5.68], [9.545, 9.29, 0.662], [4.486, 8.541, 2.773], [4.293, 4.014, 9.623], [2.931, 1.731, 3.646], [2.022, 5.97, 8.708], [0.69, 6.849, 0.621], [1.47, 6.699, 4.275]], "O": [[6.082, 1.097, 1.59], [1.123, 2.313, 5.92], [3.811, 8.847, 8.473], [5.224, 5.383, 5.669], [3.964, 2.863, 5.298], [5.013, 0.808, 4.101], [9.61, 0.761, 6.828], [3.527, 10.289, 2.158], [10.605, 7.462, 5.008], [5.232, 8.667, 5.897], [1.151, 9.656, 7.269], [7.215, 3.576, 5.57], [4.106, 2.069, 9.893], [5.663, 3.649, 8.06], [8.392, 5.241, 7.92], [1.269, 0.823, 2.188], [6.834, 6.145, 0.219], [10.005, 7.505, 10.461], [0.26, 6.525, 7.862], [7.904, 1.057, 9.401], [7.167, 10.025, 7.593], [10.253, 10.157, 9.715], [3.63, 2.286, 1.77], [10.127, 2.251, 3.883], [7.698, 6.756, 5.34], [9.085, 8.289, 2.578], [8.274, 9.579, 5.241], [4.272, 7.925, 0.748], [9.762, 4.539, 4.97], [1.223, 4.958, 10.486], [5.891, 3.519, 3.36], [9.156, 4.965, 10.699], [6.196, 6.941, 7.772], [2.434, 0.01, 4.746], [4.178, 4.733, 1.214], [6.497, 3.445, 0.315], [1.319, 5.921, 2.309], [1.735, 7.715, 9.891], [2.644, 8.313, 3.783], [7.717, 8.771, 10.477], [0.628, 8.809, 1.545], [10.576, 3.293, 8.447], [2.7, 4.005, 7.901], [10.391, 2.252, 0.032], [5.54, 6.69, 2.771], [3.393, 5.271, 3.882], [4.104, 6.022, 9.685], [1.55, 3.309, 3.16], [8.904, 7.852, 7.722], [7.596, 1.327, 4.266], [1.356, 4.996, 5.525], [1.245, 1.198, 8.523], [3.809, 0.611, 7.377], [3.122, 6.484, 6.89], [6.385, 9.292, 3.115], [8.637, 2.966, 1.899], [9.015, 0.257, 1.523], [6.261, 1.147, 6.472], [7.911, 5.217, 2.814], [10.901, 10.215, 4.096], [2.706, 10.303, 10.402], [5.548, 10.817, 9.902]], "Sn": [[3.302, 4.641, 5.965], [2.488, 10.568, 8.453], [1.638, 9.89, 2.882], [6.714, 4.982, 6.97], [7.298, 8.318, 6.57], [8.388, 3.46, 3.906], [10.415, 1.655, 1.981]]}}, "run_times": ["melt and quench on the learned potential PET-MAD-S 1.6 (with VASP's single points, to correct its pressure), 6 runs (101 atoms): 2,988 to 5,856 s each on 16 vCPUs (AMD EPYC).", "r²SCAN+rVV10 relaxation in VASP, 6 runs (101 atoms): 1,565 to 6,473 s each on 16 vCPUs (AMD EPYC, Intel Xeon).", "r²SCAN response to a field in VASP, 4 runs (101 atoms): 2,715 to 3,322 s each on 16 vCPUs (AMD EPYC).", "r²SCAN+rVV10 force constants in VASP, 4 runs (101 atoms): 1,882 to 2,791 s each on 16 vCPUs (AMD EPYC, Intel Xeon).", "r²SCAN+rVV10 elastic constants in VASP, 6 runs (101 atoms): 2,251 to 3,724 s each on 16 vCPUs (AMD EPYC, Intel Xeon).", "HSE06 levels in VASP, 4 runs (101 atoms): 351 to 552 s each on 16 vCPUs (AMD EPYC, Intel Xeon).", "r²SCAN optical spectrum in VASP, 4 runs (101 atoms): 1,583 to 2,916 s each on 16 vCPUs (AMD EPYC)."]}